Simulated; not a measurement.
{"formula": "RbTlHg2Br8", "space_group": "P-1", "property": "orbital make-up of the electronic states", "method": {"name": "r²SCAN+rVV10, with Löwdin's projections of the states", "program": "our DFT code", "known_error": "In our tests on 61 crystals, our DFT code and VASP agreed within 0.05 eV on a centre and 1 point on a share nine times in ten, but another choice of orbitals often changes a share by 10 to 60% of itself, and typically moves a centre by 0.1 eV, or by 0.3 for an early metal's d and 0.7 for a metal's p."}, "notes": ["Our DFT code projects the states on free atoms' orbitals, made orthogonal by Löwdin's method, and our own script averages over energy, so counts and shares are approximate.", "A shell's centre is the mean energy of the middle 80% of its filled states, over all its element's atoms, and its marks are the means around their 10% and 90% points. Its count includes its share of the bonds, so a formally empty shell has one too.", "Energies are from the valence-band top, and states are counted down to −17 eV. A shell may have gaps between its marks, so its centre is a mean and needn't be a level. Weight in a distant band can pull a mark far out, and the centre too.", "The shares of the highest filled and the lowest empty state are means over any states that are degenerate with them. Those within 0.3 eV can differ, since a flatter band nearby can outweigh that state.", "The rest of the states lies in shells that aren't named, such as most elements' outer s, or in no orbital, as between the atoms. Most metals' empty p shells aren't projected on, so their neighbours' counts and shares take in part of that weight.", "These states are calculated without spin–orbit coupling, which would split Br 4p, Hg 5d, Rb 4p and Tl 6p.", "The remaining notes are on the crystal's structure and ground state.", "The gap of a halide in r²SCAN+rVV10 is typically 25 to 35% too narrow, by our tests."], "values": {"filled_shells": {"Rb 4p": {"electrons_per_atom": 6.0, "centre_eV": -9.31, "lower_mark_eV": -9.4, "upper_mark_eV": -9.3}, "Tl 6s": {"electrons_per_atom": 1.2, "centre_eV": -5.71, "lower_mark_eV": -11.1, "upper_mark_eV": -4.9}, "Tl 6p": {"electrons_per_atom": 1.4, "centre_eV": null, "lower_mark_eV": null, "upper_mark_eV": -1.7}, "Hg 5d": {"electrons_per_atom": 10.0, "centre_eV": -5.73, "lower_mark_eV": -6.2, "upper_mark_eV": -4.6}, "Br 4p": {"electrons_per_atom": 5.4, "centre_eV": -1.42, "lower_mark_eV": -3.7, "upper_mark_eV": -0.4}}, "shares_within_0.3_eV_of_the_valence_band_top_percent": {"Br 4p": 94, "Hg 5d": 4, "the rest": 2}, "shares_within_0.3_eV_of_the_conduction_band_bottom_percent": {"Br 4p": 53, "Tl 6s": 35, "the rest": 11}, "shares_of_the_highest_filled_state_percent": {"Br 4p": 94, "Hg 5d": 4, "the rest": 1}, "shares_of_the_lowest_empty_state_percent": {"Br 4p": 46, "Tl 6s": 29, "the rest": 24}}, "structure": {"cell": {"a": 6.782, "b": 7.044, "c": 9.474, "alpha": 113.39, "beta": 94.69, "gamma": 97.26}, "sites": [["Rb", "1a", 0, 0, 0], ["Tl", "1b", 0, 0, 0.5], ["Hg", "2i", 0.4891, 0.7331, 0.2101], ["Br", "2i", 0.076, 0.6929, 0.2111], ["Br", "2i", 0.1732, 0.8142, 0.6539], ["Br", "2i", 0.3729, 0.2594, 0.5299], ["Br", "2i", 0.496, 0.2708, 0.0585]], "relaxed_in": "r²SCAN+rVV10", "starting_structure": "a calculated one from the Alexandria database"}, "ground_state": {"method": "r²SCAN+rVV10", "program": "our DFT code", "energy_above_hull_meV_per_atom": 36, "magnetic_order": "none"}, "notes_on_the_results": {"notes": ["Part of Tl 6p lies far down, among the s bands, which pull its lower mark down to −14.0 eV, and can pull its centre too, which comes out at −6.18 eV, so neither is given as a value.", "The highest energy at which Rb 4p holds most of the states is −9.24 eV, and the next band begins 2.85 eV above that."]}, "run_times": {"this_property": ["Our DFT code, r²SCAN+rVV10 single point with density of states (12 atoms, 48 k-points, 567-point k-mesh for the density of states): 35 s on 16 vCPUs (AMD EPYC)."]}}